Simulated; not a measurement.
{"formula": "Ba3AuSn3", "space_group": "C2/m", "property": "electric field gradients and quadrupole couplings", "method": {"name": "r²SCAN", "program": "dft", "known_error": "These runs use's own PAW data, which differ from the ground state's."}, "notes": ["The gradients are for atoms at rest. Vzz is the tensor's principal value of largest size. A coupling is the size of eQVzz/h, for the isotope's tabulated quadrupole moment Q (Stone, IAEA, INDC(NDS)-0833, 2021). A site's number counts its element's sites in the structure's order.", "Spin–orbit coupling is left out, which can move the gradients at and beside Au and Sn. In our tests it moved some heavy elements' by next to nothing, and Bi's in Bi₂Se₃ by over half."], "caution": "Some of these results are doubtful; see the notes after them.", "structure": {"cell": {"a": 12.702, "b": 5.028, "c": 16.863, "beta": 109.86}, "sites": [["Ba", "4i", 0.0402, 0, 0.2723], ["Ba", "4i", 0.1739, 0, 0.5793], ["Ba", "4i", 0.3134, 0, 0.8952], ["Au", "4i", 0.4137, 0, 0.1288], ["Sn", "4i", 0.0654, 0, 0.9464], ["Sn", "4i", 0.3343, 0, 0.2695], ["Sn", "4i", 0.4637, 0, 0.575]], "relaxed_in": "r²SCAN", "starting_structure": "a calculated one from the Alexandria database"}, "values": {"sites": {"Ba1": {"Vzz_1e21_V_per_m2": -4.07, "asymmetry": 0.16, "isotope": "137Ba", "quadrupole_coupling_size_MHz": 23.2, "highest_NQR_line_MHz": 11.7}, "Ba2": {"Vzz_1e21_V_per_m2": -2.97, "asymmetry": 0.03, "isotope": "137Ba", "quadrupole_coupling_size_MHz": 17.0, "highest_NQR_line_MHz": 8.48}, "Ba3": {"Vzz_1e21_V_per_m2": -2.46, "asymmetry": 0.45, "isotope": "137Ba", "quadrupole_coupling_size_MHz": 14.1, "highest_NQR_line_MHz": 7.26}, "Au": {"Vzz_1e21_V_per_m2": 38.5, "asymmetry": 0.13, "Vzz_axis": "at 87° to its shortest bond (to Sn)", "isotope": "197Au", "quadrupole_coupling_size_MHz": 510, "highest_NQR_line_MHz": 256}, "Sn1": {"Vzz_1e21_V_per_m2": -4.55, "asymmetry": 0.02}, "Sn2": {"Vzz_1e21_V_per_m2": 16.9, "asymmetry": 0.23}, "Sn3": {"Vzz_1e21_V_per_m2": -16.4, "asymmetry": 0.88}}}, "ground_state": {"method": "r²SCAN", "program": "dft", "energy_above_hull_meV_per_atom": 29, "magnetic_order": "none"}, "notes_on_the_results": {"notes": ["By Löwdin's projections in the DFT code, Au's d orbitals hold 9.68 electrons, and dxy + dx²−y² − (dxz + dyz)/2 − dz² is −0.04, with z along the axis of Vzz. These counts move charge from anions to cations, so they compare only between sites with like neighbours, and to about 0.03 electron. A positive imbalance makes Vzz more positive, but uneven p orbitals, which aren't counted, often outweigh it.", "The gradient at Au is less sure than the known error says. Those of linear gold(I) were 11 to 38% too small, and those of square-planar gold(III) up to 1.9 mm/s off, most of all where the measured one is near zero.", "At Ba1, Ba2, Ba3, Sn1, Sn2 and Sn3, a coarser mesh of k-points may change the gradient by up to a quarter, or by 0.04 × 10²¹ V/m² where it is small.", "Where the asymmetry is near 1, Vzz's sign and axis say little."]}, "run_times": {"this_property": ["r²SCAN single point with electric field gradients (14 atoms, 441 k-points): 41 s on 16 vCPUs (Intel Xeon).", "r²SCAN single point with electric field gradients on a coarser k-mesh as a check (14 atoms, 200 k-points): 57 s on 4 vCPUs (Intel Xeon).", "r²SCAN single point (14 atoms, 200 k-points): 26 s on 16 vCPUs (AMD EPYC).", "Together these used 22 vCPU-minutes."]}}